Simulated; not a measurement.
{"formula": "YCo2AsN", "space_group": "Cmcm", "property": "surface energy and work function", "of": {"face": "(0 0 1)", "terminations": ["Co, with N at 0.34 Å beneath it as cut", "YAs, with Co at 1.36 Å beneath it as cut"]}, "method": {"name": "r²SCAN on a slab", "program": "dft", "known_error": "In our r²SCAN tests on four faces of Fe and Ni, work functions were 0.25 to 1.0 eV too low, and Fe's mean surface energy matched measurement; other magnets' are untested."}, "notes": ["The slab was started in the crystal's magnetic order, and no other was tried at the face.", "The surface stress is rough: in our test on one face of a metal, it went from 0.8 to 1.9 N/m with the mesh and the thickness.", "The moments are sizes, for each element's outermost atoms, however deep those lie. Each is within a sphere whose radius is about 0.4 of its atom's shortest bond, so a change in that bond at the face changes the value by that alone.", "The cut breaks 20.4 Y–Co (3.05 to 3.13 Å), 15.3 Co–As (2.33 to 2.37 Å), 10.2 Y–N (2.49 Å), 5.1 Co–Co (2.72 Å) and 5.1 Y–Y (3.49 Å) bonds per nm², for the two new faces together.", "The slab's two sides differ, so its energy and stress are their means, and any pair of numbers is in the order of the terminations.", "The slab is bare and stoichiometric. A learned potential (PET-OMat) chose its cut and starting positions, from which r²SCAN relaxed it, with its middle held. A reconstruction may have been missed, and no other thickness was tried.", "The remaining notes are on the crystal's structure and ground state.", "r²SCAN can give a metal moments that are too large, or that the real one lacks, and can choose the wrong order.", "r²SCAN puts the magnetic metals Cr, Fe and Co too low in energy beside many of their compounds, so this crystal's energy above the hull may be too high."], "structure": {"cell": {"a": 3.537, "b": 11.062, "c": 6.804}, "sites": [["Y", "4c", 0, 0.4643, 0.25], ["Co", "8f", 0, 0.1633, 0.0503], ["As", "4c", 0, 0.735, 0.25], ["N", "4a", 0, 0, 0]], "relaxed_in": "r²SCAN", "starting_structure": "a guess, made by putting other elements into another crystal's structure, and relaxing or resizing it with learned potentials", "slab": {"atoms": 20, "thickness_A": 13.6, "surface_cell": {"a": 3.54, "b": 5.81, "gamma": 72.3}}}, "values": {"mean_surface_energy_J_per_m2": 1.76, "work_function_eV": [4.43, 3.56], "mean_tensile_surface_stress_averaged_over_directions_N_per_m": 1.7, "outer_atoms_move_out_from_slab_middle_A": [{"Co": -0.11}, {"Y": -0.23, "As": 0.23}], "moment_within_spheres_of_topmost_atoms_μB": [{"Co": 1.76}, {"Co": 1.5}], "their_moment_within_spheres_in_the_crystal_μB": [{"Co": 1.1}, {"Co": 1.1}]}, "ground_state": {"method": "r²SCAN", "program": "dft", "energy_above_hull_meV_per_atom": 83, "magnetic_order": "antiferromagnetic"}, "notes_on_the_results": {"notes": ["Another cut of this face gives 1.59 J/m²."]}, "run_times": {"this_property": ["The learned potential PET-OMat, first guess at the structure, which DFT may not use (10 atoms): 17 s on 4 vCPUs (AMD EPYC).", "The learned potential PET-OMat, screening and relaxations of candidate slabs, 3 runs (at most 96 atoms): from 34 s (1 face) to 5.8 min (14 faces) on 16 vCPUs, summing to 7.2 min.", "r²SCAN relaxation in a fixed cell, 4 runs (spin-polarised, cell with vacuum): from 1.9 min (20 atoms, 121 k-points, 9 steps) to 9.8 min (50 atoms, 28 k-points, 13 steps) on 16 vCPUs (AMD EPYC), summing to 19 min.", "r²SCAN single point, 8 runs (spin-polarised): from 45 s (10 atoms, 2,560 k-points) to 3.5 min (40 atoms, 80 k-points, cell with vacuum) on 16 vCPUs, summing to 17 min.", "Together these used 12 vCPU-hours.", "These runs were for 4 cuts of its faces together."]}}